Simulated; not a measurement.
{"formula": "Sr2TbAlSe5", "space_group": "Cmc2_1", "property": "point defect", "of": {"defect": "Al vacancy"}, "method": {"name": "HSE06 supercell at one k-point, with the atoms held where r²SCAN+rVV10 left them after a search in PBEsol, and corrected for its size", "program": "VASP 6.6.1, with our DFT code for the band gap and the permittivities, and pydefect 0.10.1 for the correction", "known_error": "This sort of defect wasn't checked systematically, but donors' levels deeper than 0.1 eV were 0.3 eV from measured ones on average, and anion vacancies' 0.5 eV; it binds localised holes less deeply than our study in r²SCAN, by up to 2 eV in the widest gaps."}, "notes": ["Charges from +3 to −3 were calculated, in a supercell of 54 atoms whose images lie 11.0 Å apart. There, at one mean-value k-point, away from Γ, VASP relaxed 44 defect structures with PBEsol, and then, with r²SCAN+rVV10, the best at each charge that the defect held. A relaxation stops, often at its first step in the second functional, once it is predicted to gain under 4 meV more in the first or 8 meV in the second, and that gain is counted. One that runs out of steps may have up to 50 meV left. The size correction (after Kumagai and Oba) uses a static permittivity of 12.5 to 13.1 by axis.", "At a charge of −1 or above, the vacancy's holes can bond the anions around it in many ways. So further starting structures brought those anions together, or moved one towards the empty site. The most promising new structures, if any, were also relaxed in r²SCAN+rVV10, and count where it finds them clearly lower. A still lower one isn't ruled out.", "The remaining notes are on the crystal's structure and ground state.", "Tb is calculated as trivalent, with its 4f electrons held in the core, so their moment and levels are left out. Its PAW file is pslibrary's, regenerated with an added f projector that was set by agreement with VASP.", "The gap in r²SCAN+rVV10 is usually too narrow, but the 4f levels that are left out, above all Pr's and Tb's, can really lie inside a wide gap, and make the real one narrower still."], "caution": "Some of these results are doubtful; see the notes after them.", "values": {"host_band_gap_eV": 2.46, "stable_charges": [1, -1, -3], "further_charges_may_be_stable": true, "transition_levels": [{"charges": "+1/-1", "above_valence_band_eV": 0.96, "below_conduction_band_eV": 1.5}, {"charges": "-1/-3", "above_valence_band_eV": 1.63, "below_conduction_band_eV": 0.83}]}, "structure": {"cell": {"a": 4.088, "b": 18.367, "c": 12.823}, "sites": [["Sr", "4a", 0, 0.1168, 0], ["Sr", "4a", 0, 0.1248, 0.3561], ["Tb", "4a", 0, 0.2064, 0.655], ["Al", "4a", 0, 0.4425, 0.2549], ["Se", "4a", 0, 0.0423, 0.6505], ["Se", "4a", 0, 0.2941, 0.0053], ["Se", "4a", 0, 0.3166, 0.3137], ["Se", "4a", 0, 0.356, 0.6761], ["Se", "4a", 0, 0.4975, 0.9148]], "relaxed_in": "r²SCAN+rVV10", "starting_structure": "a calculated one from the Alexandria database"}, "ground_state": {"method": "r²SCAN+rVV10", "program": "our DFT code", "energy_above_hull_meV_per_atom": 8, "magnetic_order_without_4f_moments": "none"}, "notes_on_the_results": {"notes": ["VASP then ran HSE06 on six of the defect's structures and on the perfect cell, with the atoms held. Those are the states that were stable in r²SCAN or might become so, and the hybrid hasn't tested any other charge. The valence-band top is the perfect cell's highest level, moved by r²SCAN's step from its k-point to the true top, and the gap of 2.5 eV is HSE06's by our DFT code. The 4f electrons of Tb are held in the core, so any band edge, level or trapping that they would bring is left out.", "As the Fermi level rises through the gap, the defect's charge goes from +1 to −1, then −3. (+1/−1) lies 0.96 eV above the valence-band top and 1.50 eV below the conduction-band bottom. It takes more than one electron at once (negative U), and there the charge 0 lies 0.53 eV higher. (−1/−3) lies 1.63 eV above the valence-band top and 0.83 eV below the conduction-band bottom. It takes more than one electron at once, but there the charge −2 lies 0.01 eV higher, so near that a negative U isn't shown.", "Counting from the valence-band top, the study from r²SCAN+rVV10's energies, in the same gap, has (+1/−1) at 0.89 eV; (−1/−2) unsettled at 1.21 eV; (−2/−3) at 1.88 eV. That study's energy at a charge of −2 isn't plain r²SCAN's, whose self-interaction tends to spread a carrier. The trapped hole's energy is taken from its orbital, as calculated in the same structure without that carrier.", "At a charge of −3, its 4 nearest Se (at first 2.33 to 2.46 Å away) move about 0.15 Å outwards. At a charge of −1, its 4 nearest Se (at first 2.33 to 2.46 Å away) move by up to 0.2 Å outwards and 0.5 Å inwards, and two Se have formed a bond of 2.42 Å. At a charge of +1, one Se atom nearby moves 2.7 Å, into the empty site, and then has 3 Se at 2.44 to 2.65 Å.", "With self-interaction taken out, the study in r²SCAN traps a hole 1.88 eV from the valence-band top, at a charge of −2. Methods can differ by half an eV or more on such a carrier, even on one structure.", "At a charge of +1 it has in effect become Se on Al's site beside a vacancy of Se. No barrier to that change was calculated, so a plain vacancy may persist, with other levels. Only the nearest neighbours are listed, so longer bonds may be left out.", "HSE06 often makes so wide a gap too narrow, by a few tenths of an eV or, in the widest, by over 2 eV, so levels may lie further from one edge or both than is given, and one just inside the true gap may be missed."]}, "run_times": {"this_property": ["Our DFT code, r²SCAN single point, 2 runs (18 atoms): 32 s (20 k-points) and 84 s (80 k-points) on 4 vCPUs (Intel Xeon).", "Our DFT code, r²SCAN single point with band energies (18 atoms, 20 k-points, bands at 48 k-points): 29 s on 16 vCPUs (Intel Xeon).", "Our DFT code, r²SCAN single point with band energies, 2 runs (18 atoms): 26 s (20 k-points, bands at 9 k-points) and 61 s (81 k-points, bands at 4 k-points) on 4 vCPUs (Intel Xeon).", "Our DFT code, HSE06 single point (18 atoms, 20 k-points): 3.3 min on 16 vCPUs (Intel Xeon).", "Our DFT code, r²SCAN DFPT Γ-point phonons, permittivity and Born charges with their ground state (18 atoms, 40 k-points, 384-point k-mesh for the field's response in a reduced basis): 40 min on 16 vCPUs (Intel Xeon).", "pydefect, finite-size charge corrections, 59 runs: 1 to 5 s each on 4 vCPUs, summing to 2.5 min.", "Its runs, timed or not, include those on the perfect crystal, and the semilocal search for the defect's structures."]}}